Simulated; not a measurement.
{"formula": "ScVO4", "space_group": "I4_1/a", "property": "Raman spectrum", "method": {"name": "harmonic modes at Γ, from force constants, Born charges and Raman tensors by perturbation theory in r²SCAN, with Placzek's formula for a powder's areas at 532 nm and 300 K, off resonance", "program": "The DFT code, with our own scripts for the modes, their symmetries and their areas", "known_error": "In our tests on 40 insulators, half of 110 measured Raman lines were met within 1.4%, and nine in ten within 7%; the line of largest area was the one that is measured strongest in 8 of 10 crystals (whose spectra we took from memory), and no efficiency was set against a measured one."}, "notes": ["Strongest means of largest area. Widths aren't calculated, and a narrow line may stand taller.", "Only a few kinds of bond are examined in naming a mode's motion, so it may also stretch others.", "The remaining notes are on the crystal's structure and ground state.", "In our tests on thirteen oxides of pentavalent V, the gap in r²SCAN was from 13% narrower than the measured one to 30% wider, and more often wider."], "caution": "Some of these results are doubtful; see the notes after them.", "structure": {"origin_choice": 2, "cell": {"a": 4.851, "c": 10.621}, "sites": [["Sc", "4a", 0, 0.25, 0.125], ["V", "4b", 0, 0.25, 0.625], ["O", "16f", 0.1617, 0.0111, 0.2928]], "relaxed_in": "r²SCAN", "starting_structure": "a calculated one from the Open Quantum Materials Database"}, "values": {"lines_allowed_by_symmetry": 13, "strongest_line_cm-1": 839, "strongest_line_percent_of_area": 31, "strongest_line_efficiency_1e-9_per_cm_per_sr": 920, "total_efficiency_1e-9_per_cm_per_sr": 2900, "lines": [{"frequency_cm-1": 185, "symmetry": "Bg", "area_percent_of_strongest": 28, "kinetic_energy_and_motion": "V 61%, O 38%; shifts VO₄ groups"}, {"frequency_cm-1": 191, "symmetry": "Eg", "area_percent_of_strongest": "<1", "kinetic_energy_and_motion": "Sc 64%, V 24%"}, {"frequency_cm-1": 228, "symmetry": "Bg", "area_percent_of_strongest": 1, "kinetic_energy_and_motion": "Sc 93%; stretches Sc–O"}, {"frequency_cm-1": 240, "symmetry": "Eg", "area_percent_of_strongest": 11, "kinetic_energy_and_motion": "O 49%, Sc 29%, V 22%"}, {"frequency_cm-1": 255, "symmetry": "Ag", "area_percent_of_strongest": 27, "kinetic_energy_and_motion": "O 100%; turns VO₄ groups"}, {"frequency_cm-1": 341, "symmetry": "Ag", "area_percent_of_strongest": 48, "kinetic_energy_and_motion": "O 100%; bends VO₄ groups"}, {"frequency_cm-1": 358, "symmetry": "Eg", "area_percent_of_strongest": 12, "kinetic_energy_and_motion": "O 77%, V 17%; turns VO₄ groups"}, {"frequency_cm-1": 361, "symmetry": "Bg", "area_percent_of_strongest": 52, "kinetic_energy_and_motion": "O 90%; bends VO₄ groups"}, {"frequency_cm-1": 454, "symmetry": "Eg", "area_percent_of_strongest": 11, "kinetic_energy_and_motion": "O 91%; bends VO₄ groups"}, {"frequency_cm-1": 456, "symmetry": "Bg", "area_percent_of_strongest": 5, "kinetic_energy_and_motion": "O 98%; bends VO₄ groups"}, {"frequency_cm-1": 760, "symmetry": "Eg", "area_percent_of_strongest": 5, "kinetic_energy_and_motion": "O 72%, V 27%; stretches V–O antisymmetrically"}, {"frequency_cm-1": 814, "symmetry": "Bg", "area_percent_of_strongest": 18, "kinetic_energy_and_motion": "O 68%, V 30%; stretches V–O antisymmetrically"}, {"frequency_cm-1": 839, "symmetry": "Ag", "area_percent_of_strongest": 100, "kinetic_energy_and_motion": "O 100%; stretches V–O symmetrically"}], "optical_modes_by_where_symmetry_allows_them": {"Raman": "3Ag + 5Bg + 5Eg", "infrared": "4Au + 4Eu", "neither Raman nor infrared": "3Bu"}, "mean_electronic_permittivity": 5.53}, "ground_state": {"method": "r²SCAN", "program": "dft", "energy_above_hull_meV_per_atom": 24, "magnetic_order": "none"}, "notes_on_the_results": {"notes": ["In the vibration at 839 cm⁻¹, with the largest move of an atom taken as 0.1 Å, the first-order changes of length include +0.10 Å for V–O (1.73 Å long) and −0.06 to −0.05 Å for Sc–O (2.19 to 2.27 Å long, and changing most at 2.27).", "With a least direct gap of only 2.77 eV in r²SCAN, the Raman strengths are rough, and in our test a gap of 1.2 eV gave ZnO the wrong strongest line. They grow fast as a gap narrows, so any error in the gap shows in them, and a laser of 2.33 eV that is near the real gap, or above it, gives other strengths, by resonance.", "A separate calculation of its harmonic spectrum, by frozen waves, found no imaginary mode at its own wavevectors.", "The remaining notes are on the crystal's structure and ground state.", "The crystal lies 24 meV per atom above another structure of this formula, a measured one (COD 4501809) in space group I4_1/amd."]}, "run_times": {"this_property": ["r²SCAN DFPT Γ-point phonons, permittivity and Born charges with their ground state (12 atoms, 128 k-points, further k-points of its own for the field's response): 15 s on 16 vCPUs (AMD EPYC).", "r²SCAN DFPT Raman tensors and χ⁽²⁾ with their ground state (12 atoms, 5×5×5 k-mesh, further k-points of its own for the field's response): 22 s on 16 vCPUs (AMD EPYC).", "Together these used 9.9 vCPU-minutes."]}}